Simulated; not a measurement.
{"material": "amorphous Zn₄₃Al₃₃Sn₂₄ oxide", "family": "amorphous oxide semiconductors", "design": {"base": "Zn", "second": "Al", "second_percent": 33, "third": "Sn", "third_percent": 24, "fourth": null, "fourth_percent": 0}, "nominal_atomic_percent": {"Al": 13.72, "O": 58.42, "Sn": 9.98, "Zn": 17.88}, "method": "One cell of this glass, which learned potentials quenched from the melt and DFT then relaxed. One cell's values scatter about the glass's. Springs kept the hot anions from pairing. So fast a quench leaves more disorder than a real glass has, and the composition may really crystallise or unmix. VASP then calculated the cells in r²SCAN+rVV10 at one k-point, without spin. A cell counts as relaxed if no force is over 0.15 eV/Å. A learned potential proposes how the ions follow a strain or a field, and directions in which it slides are pinned. That can leave one cell's modulus a fifth too high. The moduli are Voigt's averages, an upper bound. Neighbours are counted within 1.32 times the cation's usual distance to its three nearest anions, and their means are over the cations. The mean bond length averages each kind of bond's median. The formation energy is from the elements' crystals and molecules, whose runs had their own cutoff and k-meshes, with no correction. The electrons' responses are plain r²SCAN's. The spectrum is of independent electrons on a finer mesh, with the empty bands raised by HSE06's shift. Tauc's line is fitted where α is 30,000 to 200,000 per cm, and no gap is given where it ends well below the cells' lowest transitions. The index is at 633 nm, from ε∞ in a finite field, with that spectrum's dispersion.", "check_against_measurements": {"summary": "Against measurements on dense films and bulk glasses of oxides and oxynitrides, this method's mean error, and its root-mean-square error in a change, were: density 1% low and 5% (45 cases); Young's modulus 18% low and 21% (29 cases); index 1% high and 3% (34 cases); dielectric constant κ 3% low and 37% (76 cases); Tauc gap 13% low and 23% (31 cases, and 1 with no value). Over amorphous materials of all sorts, they were 1% high and 2% for 50 bond lengths, and 1% high and 13% for 53 coordination numbers. No formation energy or thermal conductivity was compared.", "properties": {"density": {"bar": "met", "least_change_taken_as_resolved": "12%"}, "Young's modulus": {"bar": "missed, with an error in a change of 21% (23% among films), against a bar of 11% and 64% for predicting no change", "least_change_taken_as_resolved": "26%"}, "refractive index": {"bar": "missed, with an error in a change of 4.1% among films, against a bar of 3.5% and 19% for predicting no change", "least_change_taken_as_resolved": "7%"}, "dielectric constant κ": {"bar": "missed, with an error in a change of 37% (45% among films), against a bar of 15% and 90% for predicting no change", "least_change_taken_as_resolved": "57%"}, "mean bond length": {"bar": "missed, with an error in a change of 2.7% among films, against a bar of 2% and 22% for predicting no change", "least_change_taken_as_resolved": "4%"}, "mean coordination number": {"bar": "missed, with an error in a change of 13% (15% among films), against a bar of 10% and 69% for predicting no change", "least_change_taken_as_resolved": "17%"}}}, "atoms_in_the_cell": {"Al": 14, "O": 59, "Sn": 10, "Zn": 18}, "density_g_per_cm3": 5.063, "mean_coordination": 4.595, "mean_bond_length_angstrom": 1.943, "formation_energy_ev_per_atom": -2.182, "static_dielectric_constant": 12.891, "refractive_index": 1.904, "electronic_dielectric_constant": 3.499, "hse06_gap_between_levels_at_gamma_ev": 3.073, "failures": ["It gave no elastic constants. They came out unstable, which this method's noise can cause."], "structure_from_the_learned_potential": {"cubic_cell_side_angstrom": 10.672, "positions_angstrom": {"Al": [[4.686, 4.38, 7.97], [0.75, 0.982, 8.897], [10.639, 5.705, 5.563], [3.197, 6.58, 6.268], [4.047, 3.945, 4.988], [10.4, 3.785, 9.296], [0.964, 2.951, 4.436], [3.942, 4.441, 1.052], [5.18, 1.255, 4.073], [5.881, 10.349, 8.727], [6.39, 2.452, 6.722], [7.932, 4.961, 7.624], [0.282, 8.535, 9.34], [8.949, 7.396, 7.304]], "O": [[8.565, 4.829, 1.284], [3.601, 5.72, 7.828], [0.276, 3.649, 0.343], [7.556, 10.207, 9.563], [8.933, 7.882, 2.263], [3.468, 2.747, 0.787], [7.771, 2.299, 0.162], [10.498, 1.282, 1.465], [5.178, 8.629, 9.252], [0.3, 10.048, 8.375], [4.028, 8.077, 6.742], [8.816, 4.597, 9.2], [6.689, 8.023, 4.601], [10.399, 4.045, 4.985], [9.519, 5.767, 6.942], [9.438, 7.762, 8.913], [2.741, 0.538, 2.479], [9.466, 8.666, 6.199], [1.934, 1.045, 10.209], [9.584, 6.568, 4.37], [1.632, 9.815, 5.765], [7.231, 4.959, 3.96], [4.394, 5.68, 5.257], [7.281, 6.658, 7.135], [3.989, 0.144, 4.896], [8.654, 2.381, 3.132], [6.426, 1.43, 5.307], [4.935, 3.432, 6.485], [7.755, 3.569, 6.554], [2.85, 5.605, 0.361], [3.984, 5.189, 2.693], [8.49, 10.297, 4.46], [1.55, 6.276, 5.896], [0.282, 1.251, 4.55], [6.312, 4.616, 8.546], [2.429, 3.32, 5.384], [5.599, 0.456, 2.605], [5.165, 0.372, 10.566], [4.775, 8.107, 1.652], [3.945, 0.117, 8.258], [0.118, 6.597, 0.344], [6.242, 9.617, 7.06], [0.153, 9.467, 3.332], [3.452, 8.216, 4.154], [1.042, 4.491, 8.465], [4.803, 2.952, 3.761], [3.604, 3.218, 8.736], [1.454, 1.451, 7.33], [10.411, 9.234, 0.248], [6.372, 1.487, 8.22], [8.224, 10.511, 1.688], [5.667, 4.442, 0.846], [10.077, 2.061, 9.144], [1.32, 6.445, 2.785], [2.217, 8.736, 1.849], [1.31, 3.326, 2.747], [7.483, 7.356, 0.054], [8.967, 0.832, 6.949], [1.855, 7.866, 9.083]], "Sn": [[0.329, 7.983, 1.818], [10.567, 10.569, 6.352], [9.59, 0.521, 3.106], [3.847, 1.575, 9.723], [8.656, 8.334, 4.296], [9.279, 2.973, 1.308], [8.394, 9.098, 0.311], [1.743, 1.914, 1.427], [2.211, 9.794, 3.817], [3.276, 7.053, 2.501]], "Zn": [[7.0, 4.022, 10.254], [6.258, 6.219, 5.084], [4.357, 10.033, 1.613], [2.015, 3.383, 7.297], [9.018, 6.193, 10.394], [6.698, 0.999, 1.152], [2.152, 5.94, 9.208], [1.113, 5.131, 1.341], [7.465, 10.649, 6.087], [3.015, 0.444, 6.566], [8.304, 1.249, 8.85], [8.495, 3.539, 4.769], [5.914, 4.283, 2.764], [5.63, 7.6, 0.102], [5.025, 9.046, 5.289], [5.815, 7.748, 7.637], [8.611, 5.857, 2.842], [3.348, 8.818, 8.479]]}}, "structure_relaxed_by_dft": {"cubic_cell_side_angstrom": 10.652, "positions_angstrom": {"Al": [[4.675, 4.377, 7.932], [0.746, 0.996, 8.852], [10.622, 5.7, 5.547], [3.185, 6.578, 6.283], [4.052, 3.981, 4.907], [10.384, 3.779, 9.271], [0.977, 2.958, 4.411], [3.929, 4.439, 1.085], [5.157, 1.245, 4.045], [5.855, 10.307, 8.74], [6.356, 2.435, 6.696], [7.91, 4.934, 7.6], [0.272, 8.556, 9.302], [8.928, 7.363, 7.296]], "O": [[8.511, 4.791, 1.276], [3.588, 5.72, 7.834], [0.269, 3.64, 0.338], [7.53, 10.175, 9.58], [8.927, 7.892, 2.262], [3.473, 2.754, 0.771], [7.709, 2.277, 0.157], [10.474, 1.273, 1.433], [5.168, 8.571, 9.262], [0.297, 10.043, 8.335], [3.995, 8.084, 6.747], [8.796, 4.577, 9.177], [6.68, 8.052, 4.607], [10.39, 4.041, 4.969], [9.488, 5.738, 6.915], [9.436, 7.729, 8.898], [2.714, 0.57, 2.462], [9.462, 8.619, 6.195], [1.928, 1.063, 10.163], [9.59, 6.561, 4.341], [1.61, 9.799, 5.749], [7.239, 4.987, 3.946], [4.388, 5.71, 5.258], [7.256, 6.639, 7.119], [3.946, 0.178, 4.885], [8.645, 2.379, 3.117], [6.398, 1.398, 5.288], [4.926, 3.449, 6.433], [7.728, 3.543, 6.531], [2.834, 5.61, 0.417], [3.959, 5.138, 2.75], [8.586, 10.288, 4.514], [1.544, 6.282, 5.896], [0.311, 1.265, 4.51], [6.293, 4.618, 8.521], [2.444, 3.344, 5.331], [5.557, 0.387, 2.601], [5.134, 0.342, 10.543], [4.82, 8.019, 1.655], [3.928, 0.096, 8.255], [0.109, 6.534, 0.426], [6.216, 9.592, 7.065], [0.196, 9.465, 3.291], [3.468, 8.245, 4.14], [1.043, 4.491, 8.446], [4.841, 2.947, 3.721], [3.603, 3.211, 8.693], [1.451, 1.48, 7.297], [10.388, 9.211, 0.246], [6.325, 1.478, 8.211], [8.203, 10.489, 1.723], [5.647, 4.522, 0.836], [10.048, 2.057, 9.14], [1.345, 6.473, 2.829], [2.28, 8.729, 1.803], [1.305, 3.348, 2.717], [7.485, 7.31, 0.069], [8.937, 0.833, 6.952], [1.837, 7.853, 9.116]], "Sn": [[0.375, 7.981, 1.811], [10.513, 10.537, 6.309], [9.597, 0.53, 3.088], [3.848, 1.579, 9.691], [8.643, 8.317, 4.289], [9.238, 2.944, 1.271], [8.367, 9.061, 0.356], [1.729, 1.927, 1.39], [2.225, 9.818, 3.815], [3.3, 7.031, 2.524]], "Zn": [[6.97, 4.021, 10.231], [6.258, 6.231, 5.081], [4.313, 9.942, 1.573], [2.018, 3.405, 7.248], [9.021, 6.167, 10.364], [6.653, 0.964, 1.157], [2.137, 5.923, 9.238], [1.098, 5.092, 1.431], [7.441, 10.615, 6.083], [2.992, 0.437, 6.571], [8.269, 1.241, 8.847], [8.48, 3.544, 4.748], [5.966, 4.276, 2.734], [5.615, 7.45, 0.085], [5.003, 9.062, 5.305], [5.784, 7.719, 7.619], [8.623, 5.871, 2.795], [3.332, 8.796, 8.503]]}}, "run_times": ["melt and quench on the learned potential PET-MAD-S 1.6 (with VASP's single points, to correct its pressure), 6 runs (101 atoms): 2,052 to 4,662 s each on 16 vCPUs (AMD EPYC, Intel Xeon).", "r²SCAN+rVV10 relaxation in VASP, 6 runs (101 atoms): 604 to 1,335 s each on 16 vCPUs (AMD EPYC, Intel Xeon).", "r²SCAN response to a field in VASP, 4 runs (101 atoms): 1,795 to 3,575 s each on 16 vCPUs (AMD EPYC).", "r²SCAN+rVV10 force constants in VASP, 4 runs (101 atoms): 1,568 to 2,529 s each on 16 vCPUs (AMD EPYC, Intel Xeon).", "r²SCAN+rVV10 elastic constants in VASP, with no result: 2,791 s on 16 vCPUs (AMD EPYC).", "HSE06 levels in VASP, 4 runs (101 atoms): 233 to 358 s each on 16 vCPUs (AMD EPYC, Intel Xeon).", "r²SCAN optical spectrum in VASP, 4 runs (101 atoms): 992 to 1,572 s each on 16 vCPUs (AMD EPYC, Intel Xeon).", "r²SCAN+rVV10 elastic constants in VASP, 5 runs (101 atoms): 2,505 to 3,167 s each on 16 vCPUs (AMD EPYC).", "r²SCAN response to a field in VASP (again, by damped steps, as the Born charges had missed their sum rule) (101 atoms): 4,032 s on 16 vCPUs (Intel Xeon)."]}